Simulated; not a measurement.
{"formula": "Cs3PCl7", "space_group": "P4/mbm", "property": "relaxed structure and formation energy", "method": {"name": "r²SCAN+rVV10", "program": "dft"}, "notes": ["A learned potential took the relaxation's first steps, and DFT finished it. No distortion of lower symmetry was looked for, except any that an order of spins or orbitals brings, so the crystal may be unstable against one.", "The hull is built from a list of measured and predicted phases of these elements, in the same method. Most of those were relaxed by a learned potential and then loosely by DFT, which in a few left the potential's cell as it was.", "A label such as Cs1 counts that element's sites, in the structure's order.", "The formation energy is relative to bcc Cs, black P (measured enthalpies usually start from red P or else from white P, which lies higher) and Cl₂ molecules.", "Our list of phases has no other structure of this formula, so none was compared.", "Its gap is called direct or indirect in the zone of the magnetic cell, which is twice as large as the crystal's primitive cell and folds its bands.", "r²SCAN+rVV10 can choose the wrong magnetic order, or give one to a crystal that really has none."], "caution": "Some of these results are doubtful; see the notes after them.", "structure": {"cell": {"a": 9.764, "c": 7.143}, "sites": [["Cs", "2a", 0, 0, 0], ["Cs", "4h", 0.1793, 0.6793, 0.5], ["P", "2d", 0, 0.5, 0], ["Cl", "2b", 0, 0, 0.5], ["Cl", "4g", 0.1641, 0.6641, 0], ["Cl", "8k", 0.383, 0.883, 0.2267]], "relaxed_in": "r²SCAN+rVV10", "before_relaxation": {"source": "a calculated one from the Alexandria database", "space_group": "P4/mbm", "cell": {"a": 10.141, "c": 7.307}, "sites": [["Cs", "2a", 0, 0, 0], ["Cs", "4h", 0.18, 0.68, 0.5], ["P", "2d", 0, 0.5, 0], ["Cl", "2b", 0, 0, 0.5], ["Cl", "4g", 0.1599, 0.6599, 0], ["Cl", "8k", 0.3869, 0.8869, 0.2235]]}}, "values": {"formation_energy_eV_per_atom": -1.641, "energy_above_hull_meV_per_atom": 34, "cohesive_energy_eV_per_atom": 3.01, "band_gap_eV": 0.48, "gap_is_direct": false, "least_direct_gap_eV": 0.5, "density_g_per_cm3": 3.31, "volume_Å3_per_atom": 30.95, "magnetic_order": "antiferromagnetic", "kind_of_order_is_decided_in_this_method": true, "net_moment_μB_per_formula_unit": 0.0, "dimensions_of_bonding": 3, "is_polar": false, "nearest_neighbours_Å": {"P–Cl": 2.27, "Cs–Cl": 3.42}, "neighbours": {"Cs1": "6 Cl (2 at 3.57 and 4 at 3.65 Å) [CsCl₆ octahedron; 8 more Cl at 4.23 Å]", "Cs2": "10 Cl at 3.42 to 3.59 Å", "P": "6 Cl (2 at 2.27 and 4 at 2.29 Å)", "Cl1": "6 Cs (2 at 3.57 and 4 at 3.59 Å)", "Cl2": "1 P at 2.27 Å and 4 Cs (2 at 3.58 and 2 at 3.65 Å)", "Cl3": "1 P at 2.29 Å and 3 Cs (1 at 3.42 and 2 at 3.54 Å)"}, "lowest_mixture_of_other_formulas": [{"formula": "Cs2PCl6", "space_group": "I4_1/amd", "share_of_atoms": 0.818, "formation_energy_eV_per_atom": -1.527, "structure_is_by_analogy": true}, {"formula": "CsCl", "space_group": "Pm-3m", "share_of_atoms": 0.182, "formation_energy_eV_per_atom": -2.341, "structure_is_from": "the Materials Project"}], "energy_above_that_mixture_meV_per_atom": 34}, "notes_on_the_results": {"notes": ["The relaxed crystal is itself among the listed phases, one from Alexandria.", "In r²SCAN+rVV10, a gap as narrow as this crystal's is often half the real one, or less."], "on_the_method": {"known_error": "On compounds with a large volume per atom in our tests, it missed measured formation enthalpies by 0.06 eV per atom and volumes by 1.7% on average. Its competing phases and elements may have used any of our builds. Put on one zero, their energies agreed within 0.13 meV per atom in nine of ten, but about one magnetic run in fifty ended in another state."}}, "run_times": {"relaxation_and_ground_state": ["The learned potential PET-MAD, first guess at the structure, which DFT may not use (22 atoms): 17 s on 4 vCPUs (Intel Xeon).", "r²SCAN+rVV10 single point, 4 runs (22 atoms, 16 k-points): from 21 s (light settings) to 44 s (spin-polarised, light settings) on 4 vCPUs (Intel Xeon), summing to 2.3 min.", "r²SCAN+rVV10 single point, 7 runs (spin-polarised): from 8 s (44 atoms, 8 k-points, light settings) to 32 s (44 atoms, 36 k-points) on 16 vCPUs, summing to 2.4 min.", "r²SCAN+rVV10 relaxation (22 atoms, 36 k-points, spin-polarised, 5 steps): 33 s on 16 vCPUs (Intel Xeon).", "r²SCAN+rVV10 single point with band energies, 2 runs (44 atoms, 36 k-points, spin-polarised): 76 s (bands at 22 k-points) and 2.7 min (bands at 30 k-points) on 16 vCPUs (Intel Xeon).", "Together these used 2.0 vCPU-hours."]}}